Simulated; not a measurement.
{"subject": "Segregation of Cl to the coincidence interface of Cu(111) with two sheets of 2H-MoS2", "series": ["Guests at the coincidence interface of Cu(111) with two sheets of 2H-MoS2, in which the guest changes", "Cl at the interfaces of Cu (fcc), in which the other material or the faces that meet changes"], "method": "Plane-wave PAW r²SCAN+rVV10, at a cutoff of 450 eV, with no spin–orbit coupling, zero-point energy or entropy. The periodic cell has 186 sites and one guest for every 1.04 nm² of the interface, 11.0 Å from its images. Its size is fixed, and its second interface, whose atoms are held, is 12.5 Å away across the Cu. The learned potential PET-MAD proposed forms at the interface from 76 starts. r²SCAN+rVV10 relaxed 8 of those forms, mostly the likeliest to be lowest. The perfect crystal, in a cell of 108 sites, was searched likewise. The starts had the guest both on sites and in holes, and an atom that it replaces goes to the perfect crystal. A guest beside a vacancy wasn't tried, and a large one may lie lower there. Nor was it tried on the sites of the MoS2 or inside that, where it may lie lower. Relaxations ran to 0.015 eV/Å, looser than the program's default, on 4 k-points with a Gaussian smearing of 0.25 eV. Each energy is a single point on 24 k-points, at a smearing of 0.15 eV, with a search for lower electronic states, extrapolated to no smearing. In those the program solves a few k-points and interpolates to the rest, which isn't its default, and the search's trials take a coarser mesh. The other cells' meshes are about as dense. The other methods are such single points on r²SCAN+rVV10's lowest structures, scaled to their own volume of Cu: rev-vdW-DF2 (390 eV, lengths × 1.0138) and RPBE+D4 (390 eV, lengths × 0.998). Neighbours are an element's atoms up to 1.25 times as far as its nearest. A segregation energy is a form's energy less that of the guest's lowest form in the perfect crystal, so a negative one means that the interface binds it. Whether the guest would dissolve or precipitate isn't tested.", "known_errors": "In our tests on 6 cases at interfaces, twice the area moved the lowest segregation energy by 0.04 eV on average (8% of the mean size, and at most 0.11 eV), and the change in the work of separation by 0.07 eV on average (8% of the mean size, and at most 0.18 eV). Harder searches on other potentials found a form over 0.05 eV lower, in the bulk or at the interface, in none of 20 random cases, and on the faces in 4 of 20. None of those tests had a compound wire or SiO2. ", "lab_check": "Too few measurements could be compared to pass or fail our segregation energies at interfaces. Against the only one, a loosely measured enthalpy at Al's interface with Al₂O₃, r²SCAN bound the guest too weakly, by 57% of the measured size.", "clean_interface": {"method": "r²SCAN+rVV10", "surface_cells_of_wire_and_partner": [19, 12], "angle_between_their_shortest_lattice_vectors_deg": 6.6, "wire_strain_percent": 0, "partner_principal_strains_percent": [-0.2, -0.2], "wire_thickness_A": 12.5, "partner_thickness_A": 11.7, "wire_atoms_in_a_full_layer": 19, "wire_atoms_added_at_the_interface": 0, "wires_outer_layers": [{"atoms": 19, "spacing_from_the_partners_first_layer_A": 2.32}], "pairs_across_the_interface": {"Cu-Mo": {"shortest_A": 3.98}, "Cu-S": {"shortest_A": 2.3, "within_2.84_A": {"pairs_per_nm2": 17.3, "mean_A": 2.55}}}, "work_of_separation_J_m2": 1.04, "work_of_parting_one_layer_within_the_wire_J_m2": 3.53, "found_by": "learned potentials' searches over translations and the number of the wire's atoms, with the lowest forms relaxed in r²SCAN+rVV10. The orientation and termination were chosen, and the interface was kept sharp."}, "in_the_perfect_crystal": [{"form": "in place of Cu", "r²SCAN+rVV10": {"site_without_the_guest": {"neighbours": "12 Cu at a mean 2.52 Å", "Voronoi_volume_A3": 11.3}, "guest_to_neighbours_A": {"Cu": [2.59, 2.6, 2.6, 2.6, 2.6, 2.6, 2.6, 2.6, 2.6, 2.6, 2.6, 2.6]}, "guest_Voronoi_volume_A3": 12.4, "largest_move_of_the_host_A": 0.08, "guest_Bader_charge_e": -0.6, "guest_Hirshfeld_moment_muB": 0.0}, "rev-vdW-DF2": {"guest_Hirshfeld_moment_muB": 0.0}, "RPBE+D4": {"guest_Hirshfeld_moment_muB": 0.0}}], "at_the_interface": [{"form": "in place of Cu, 1.3 Å from the plane (the roomiest site)", "such_places_per_nm2": 0.96, "r²SCAN+rVV10": {"site_without_the_guest": {"neighbours": "9 Cu at a mean 2.48 Å and 3 S at a mean 3.04 Å", "Voronoi_volume_A3": 12.6}, "guest_to_neighbours_A": {"Cu": [2.56, 2.56, 2.56, 2.56, 2.56, 2.57, 2.59, 2.59, 2.6], "S": [3.05, 3.06, 3.06]}, "guest_Voronoi_volume_A3": 13.8, "largest_move_of_the_host_A": 0.1, "guest_Bader_charge_e": -0.6, "guest_Hirshfeld_moment_muB": 0.0, "segregation_energy_eV": -1.42}, "rev-vdW-DF2": {"guest_Hirshfeld_moment_muB": 0.0}, "RPBE+D4": {"guest_Hirshfeld_moment_muB": 0.0}}, {"form": "in place of Cu, 1.2 Å from the plane", "such_places_per_nm2": 2.88, "r²SCAN+rVV10": {"site_without_the_guest": {"neighbours": "9 Cu at a mean 2.49 Å and 3 S at a mean 3.01 Å", "Voronoi_volume_A3": 12.6}, "guest_to_neighbours_A": {"Cu": [2.48, 2.48, 2.52, 2.56, 2.59, 2.61, 2.7, 2.74, 2.75], "S": [2.93, 2.99, 3.09]}, "guest_Voronoi_volume_A3": 14.0, "largest_move_of_the_host_A": 0.17, "guest_Bader_charge_e": -0.6, "guest_Hirshfeld_moment_muB": 0.0, "segregation_energy_eV": -1.37}}, {"form": "in place of Cu, 1.2 Å from the plane", "such_places_per_nm2": 2.88, "r²SCAN+rVV10": {"site_without_the_guest": {"neighbours": "9 Cu at a mean 2.49 Å and 3 S at a mean 3.08 Å", "Voronoi_volume_A3": 12.6}, "guest_to_neighbours_A": {"Cu": [2.5, 2.51, 2.52, 2.53, 2.54, 2.61, 2.65, 2.66, 2.72], "S": [2.93, 2.96, 3.51]}, "guest_Voronoi_volume_A3": 14.0, "largest_move_of_the_host_A": 0.15, "guest_Bader_charge_e": -0.6, "guest_Hirshfeld_moment_muB": 0.0, "segregation_energy_eV": -1.36}}, {"form": "in place of Cu, 1.1 Å from the plane", "such_places_per_nm2": 2.88, "r²SCAN+rVV10": {"site_without_the_guest": {"neighbours": "9 Cu at a mean 2.51 Å and 1 S at a mean 2.50 Å", "Voronoi_volume_A3": 12.5}, "guest_off_that_site_A": 0.33, "guest_to_neighbours_A": {"Cu": [2.43, 2.47, 2.52, 2.56, 2.57, 2.6, 2.65, 2.71, 2.72], "S": [2.95, 3.1, 3.18]}, "guest_Voronoi_volume_A3": 13.9, "largest_move_of_the_host_A": 0.33, "guest_Bader_charge_e": -0.6, "guest_Hirshfeld_moment_muB": 0.0, "segregation_energy_eV": -1.31}}, {"form": "in place of Cu, 1.1 Å from the plane", "such_places_per_nm2": 2.88, "r²SCAN+rVV10": {"site_without_the_guest": {"neighbours": "9 Cu at a mean 2.51 Å and 1 S at a mean 2.49 Å", "Voronoi_volume_A3": 12.5}, "guest_off_that_site_A": 0.34, "guest_to_neighbours_A": {"Cu": [2.4, 2.46, 2.52, 2.54, 2.64, 2.65, 2.73, 2.73, 2.78], "S": [2.88, 2.99, 3.29]}, "guest_Voronoi_volume_A3": 14.0, "largest_move_of_the_host_A": 0.32, "guest_Bader_charge_e": -0.6, "guest_Hirshfeld_moment_muB": 0.0, "segregation_energy_eV": -1.29}}, {"form": "in place of Cu, 1.1 Å from the plane", "such_places_per_nm2": 2.88, "r²SCAN+rVV10": {"site_without_the_guest": {"neighbours": "1 S at a mean 2.38 Å and 9 Cu at a mean 2.53 Å", "Voronoi_volume_A3": 12.5}, "guest_off_that_site_A": 0.41, "guest_to_neighbours_A": {"Cu": [2.41, 2.43, 2.45, 2.5, 2.65, 2.67, 2.71, 2.77, 2.88], "S": [2.85, 3.03, 3.42]}, "guest_Voronoi_volume_A3": 14.0, "largest_move_of_the_host_A": 0.45, "guest_Bader_charge_e": -0.6, "guest_Hirshfeld_moment_muB": 0.0, "segregation_energy_eV": -1.19}}, {"form": "in place of Cu, 3.3 Å from the plane (the tightest site)", "such_places_per_nm2": 2.88, "r²SCAN+rVV10": {"site_without_the_guest": {"neighbours": "12 Cu at a mean 2.50 Å", "Voronoi_volume_A3": 11.1}, "guest_to_neighbours_A": {"Cu": [2.37, 2.42, 2.45, 2.54, 2.55, 2.55, 2.63, 2.65, 2.67, 2.76, 2.79, 2.81]}, "guest_Voronoi_volume_A3": 12.2, "largest_move_of_the_host_A": 0.14, "guest_Bader_charge_e": -0.61, "guest_Hirshfeld_moment_muB": 0.0, "segregation_energy_eV": 0.06}}], "lowest_form": {"segregation_energy_eV": {"r²SCAN+rVV10": -1.42, "rev-vdW-DF2": -1.29, "RPBE+D4": -1.44}, "agreement": "The methods agree on the sign. In r²SCAN+rVV10, rev-vdW-DF2 and RPBE+D4 the interface binds the guest. They span 0.15 eV, or 10% of the largest."}, "cohesion": {"method": "The cell is parted between its two materials by 13 Å of vacuum, with a dipole correction, and relaxed. The change in the work of separation is the guest's energy on the faces less that in its lowest form at the interface (Rice and Wang's measure), so a positive one strengthens it and a negative one embrittles it. This is ideal brittle parting, with no plasticity, and it matters only as far as the guest gathers there. r²SCAN+rVV10 relaxed 9 of the potential's forms on the faces. The two materials stay joined at the cell's second interface.", "lab_check": "This sort missed its lab check, of the sign of a guest's effect on adhesion. With the guest in the lowest form that counted on either face, r²SCAN (in some cases r²SCAN+rVV10) had the right sign in 12 of 13 cases where it lowers a measured adhesion, and in 6 of 11 where it raises one (3 of 11 before we found values on oxides' faces unsound, and stopped counting them). With the guest kept on the wire's face those were 9 of 13 and 9 of 11. Most of the measurements are loose, and a bare face can be far more reactive than a real one.", "with_the_guest_on_the_face_of_the_wire": {"form": "added, 1.8 Å beyond the outermost plane of the face of Cu", "r²SCAN+rVV10": {"guest_to_neighbours_A": {"Cu": [2.35, 2.35, 2.35]}, "largest_move_of_the_host_A": 0.09, "guest_Bader_charge_e": -0.55, "guest_Hirshfeld_moment_muB": 0.0, "change_in_work_function_eV": 0.04, "segregation_energy_eV": -3.86}, "rev-vdW-DF2": {"guest_Hirshfeld_moment_muB": 0.0}, "RPBE+D4": {"guest_Hirshfeld_moment_muB": 0.0}, "change_in_work_of_separation_eV_per_guest": {"r²SCAN+rVV10": -2.44, "rev-vdW-DF2": -2.03, "RPBE+D4": -2.52}, "at_this_coverage": {"r²SCAN+rVV10": {"J_m2": -0.37, "percent_of_the_clean_work": -36.1}}, "agreement": "The methods agree on the sign. In r²SCAN+rVV10, rev-vdW-DF2 and RPBE+D4 it lowers the work of separation of the interface. They span 0.49 eV, or 19% of the largest."}, "with_the_guest_on_the_face_of_the_other_material": {"form": "added, 2.3 Å beyond the outermost plane of the face of MoS2", "r²SCAN+rVV10": {"guest_to_neighbours_A": {"S": [2.55]}, "largest_move_of_the_host_A": 0.05, "guest_Bader_charge_e": -0.38, "guest_Hirshfeld_moment_muB": 0.39, "change_in_work_function_eV": 1.37, "segregation_energy_eV": -1.11}, "rev-vdW-DF2": {"guest_Hirshfeld_moment_muB": 0.36}, "RPBE+D4": {"guest_Hirshfeld_moment_muB": 0.35}, "change_in_work_of_separation_eV_per_guest": {"r²SCAN+rVV10": 0.31, "rev-vdW-DF2": 0.32, "RPBE+D4": -0.14}, "at_this_coverage": {"r²SCAN+rVV10": {"J_m2": 0.05, "percent_of_the_clean_work": 4.6}}, "agreement": "The methods disagree on the sign. In RPBE+D4 it lowers the work of this parting, which isn't the easiest. In r²SCAN+rVV10 and rev-vdW-DF2 it raises the work of this parting, which isn't the easiest. They span 0.46 eV, or 144% of the largest."}}, "structure": {"about": "The lowest form at the interface, relaxed in r²SCAN+rVV10, in Å, from the guest outwards. The interface is normal to z.", "cell": [[-10.069, 4.36, 0.0], [1.259, -10.901, 0.0], [0.0, 0.0, 24.256]], "atoms": "Cl 0.00 0.00 0.00; Cu 2.56 0.01 -0.04; Cu -1.29 2.20 -0.04; Cu 1.21 -2.25 0.04; Cu 1.34 2.18 0.05; Cu -1.28 -2.22 -0.04; Cu -2.57 0.07 0.04; Cu 1.28 0.75 -2.12; Cu 0.00 -1.49 -2.12; Cu -1.30 0.74 -2.12; S 0.23 -1.85 2.42; S 1.48 1.15 2.42; S -1.73 0.73 2.42; Cu 2.50 -1.48 -2.02; Cu 0.02 2.91 -2.02; Cu -2.54 -1.43 -2.02; Mo 0.00 0.01 3.96; Cu 3.71 -2.14 0.11; Cu -0.02 4.28 0.11; Cu -3.71 -2.15 0.11; Cu 2.53 2.92 -1.96; Cu 1.25 -3.66 -1.96; Cu 3.77 0.73 -2.03; Cu -3.80 0.74 -1.96; Cu -1.26 -3.64 -2.03; Cu -2.53 2.90 -2.03; Cu 1.26 -0.73 -4.10; Cu 0.00 1.47 -4.10; Cu -1.27 -0.73 -4.10; S 3.37 -1.48 2.41; S -2.98 -2.17 2.41; Cu 3.84 2.17 0.06; Cu -0.05 -4.41 0.06; Cu -3.80 2.24 0.06; S -0.40 3.68 2.41; Cu 2.53 1.48 -4.08; Cu 0.01 -2.93 -4.08; Cu -2.55 1.46 -4.09; Cu -2.54 4.34 0.00; Cu 2.47 -4.39 0.16; Mo -1.27 -2.90 3.98; Mo 3.15 0.37 3.98; Mo -1.89 2.56 3.98; Mo 1.90 -2.54 4.01; Mo -3.16 -0.36 4.01; Mo 1.26 2.93 4.01; S -1.03 -4.70 2.38; S 4.59 1.48 2.38; S -3.57 3.26 2.37; S 2.13 -4.36 2.46; Cu 3.76 -3.64 -1.91; Cu 3.77 -0.73 -4.05; Cu -2.52 -2.90 -4.05; Cu -1.25 3.63 -4.05; Cu -1.25 5.07 -1.98; Cu 2.52 -2.93 -4.04; Cu 1.27 3.65 -4.04; Cu -3.80 -0.72 -4.04; S 0.19 -1.80 5.54; S 1.47 1.09 5.53; S -1.67 0.75 5.53; Cu 0.00 0.01 -6.13; Cu -5.06 2.90 -1.99; Cu 2.52 0.00 -6.11; Cu -1.27 -2.17 -6.11; Cu -1.26 2.19 -6.11; Cu 5.02 -4.31 0.16; Cu 1.28 -5.10 -4.02; Cu 2.52 -5.82 -1.91; Cu -3.79 3.63 -4.04; Cu 1.26 -2.19 -6.12; Cu 1.27 2.20 -6.12; Cu -2.54 0.01 -6.12; S 3.36 -1.43 5.55; Cu -3.78 5.09 -2.02; S -2.94 -2.18 5.56; S -0.44 3.65 5.56; Cu -5.04 4.38 0.00; Mo 0.63 -5.43 4.01; Mo -5.03 2.19 4.00; S 5.22 -4.01 2.45; Cu 5.01 -2.92 -4.02; S -1.07 -4.71 5.53; S -3.56 3.30 5.53; S 2.08 -4.34 5.59; S -4.81 0.39 5.59; S 2.73 3.99 5.59; Mo -3.78 5.10 3.96; Cu 3.77 -5.08 -4.00; Cu 3.76 -2.19 -6.11; Cu -3.79 -2.16 -6.11; Cu 0.01 -4.37 -6.10; Cu -2.51 5.81 -4.04; Cu 0.02 4.37 -6.10; Cu 3.78 2.21 -6.10; Mo 3.77 -5.08 4.05; Cu -3.80 2.18 -6.10; Cu -3.76 6.53 0.00; Cu 3.82 -6.56 0.17; Cu -2.52 4.36 -6.07; Cu 5.03 -5.80 -1.91; Cu 2.52 -4.37 -6.13; Cu 0.00 -1.46 -8.14; Cu 1.27 0.75 -8.14; Cu -1.27 0.75 -8.14; S 3.97 -6.86 2.46; S 0.00 0.01 8.64; Cu 2.51 -1.46 -8.16; Cu -2.53 -1.43 -8.16; Cu 0.01 2.92 -8.16; Cu -5.04 5.83 -4.04; Cu -1.26 -3.64 -8.11; Cu 3.78 0.75 -8.12; Cu -2.54 2.92 -8.12; Cu -5.04 4.37 -6.07; Cu 5.02 -4.36 -6.13; Cu 1.26 -3.65 -8.19; Cu -3.81 0.75 -8.19; Cu 2.54 2.94 -8.19; Cu -5.03 7.29 -1.98; S 1.88 -2.50 8.60; S -3.12 -0.36 8.60; S 1.24 2.90 8.60; S -1.25 -2.90 8.63; S 3.14 0.39 8.63; S -1.90 2.55 8.63; Cu -1.25 5.08 -8.14; Cu 5.03 -7.24 -4.02; S -5.45 5.81 5.53; Cu -3.78 6.55 -6.07; Cu 3.78 -6.52 -6.13; Cu 3.76 -3.62 -8.22; Cu -5.06 2.92 -8.14; S -5.03 2.21 8.60; S -0.65 5.46 8.60; Cu 1.23 -0.71 -10.15; Cu -1.24 -0.69 -10.15; Cu 0.01 1.44 -10.15; Cu -3.78 5.10 -8.07; Mo 5.65 -7.62 4.01; Mo 0.21 -1.80 10.19; Mo 1.46 1.11 10.19; Mo -1.68 0.73 10.19; Cu 2.52 -5.81 -8.23; Cu -0.04 -2.92 -10.17; Cu 2.55 1.45 -10.17; Cu -2.52 1.51 -10.17; S 3.77 -5.07 8.55; S -3.78 5.10 8.64; Mo 3.36 -1.44 10.17; Mo -2.94 -2.17 10.17; Mo -0.43 3.65 10.17; Cu -2.47 -2.89 -10.16; Cu 3.75 -0.67 -10.16; Cu -1.28 3.60 -10.16; Cu 2.45 -2.88 -10.25; Cu -3.73 -0.66 -10.25; Cu 1.28 3.58 -10.25; Mo 2.10 -4.34 10.12; Cu 5.04 -5.79 -8.23; Mo -1.05 -4.71 10.19; Mo 4.61 1.47 10.19; Mo -3.57 3.28 10.19; Cu -3.80 3.68 -10.11; Cu 1.21 -5.13 -10.25; Cu 5.00 -2.82 -10.25; S 0.00 0.01 11.80; Cu -2.54 5.79 -10.11; Cu -5.02 7.30 -8.14; Mo 5.24 -3.99 10.12; Cu 3.77 -5.07 -10.29; S 1.92 -2.55 11.73; S -3.19 -0.37 11.73; S 1.26 2.96 11.73; S -1.26 -2.89 11.78; S 3.14 0.38 11.78; S -1.89 2.55 11.78; Cu -5.00 5.83 -10.11; S -5.65 7.63 8.60; Mo 3.98 -6.89 10.12; S 0.67 -5.42 11.73; S 5.03 -2.21 11.73; S 3.77 -5.07 11.68; S -3.78 5.10 11.79; Cu 5.11 -7.27 -10.25; S 5.62 -7.59 11.73"}, "run_times": ["r²SCAN+rVV10 stresses of the perfect crystal, for its lattice, in the DFT code (1 atoms): 5 s on 16 vCPUs (AMD EPYC).", "relaxations with the learned potential PET-MAD, which propose the guest's sites, 3 runs (108 to 186 atoms): 114 to 538 s each on 16 vCPUs (AMD EPYC, Intel Xeon).", "r²SCAN+rVV10 relaxation, 4 runs (108 to 109 atoms): 95 to 442 s each on 8 vCPUs (AMD EPYC, Intel Xeon).", "r²SCAN+rVV10 single point, with a search for lower electronic states, in the DFT code, 3 runs (108 to 186 atoms): 372 to 1,392 s each on 16 vCPUs (AMD EPYC, Intel Xeon).", "rev-vdW-DF2 stresses of the perfect crystal, for its lattice, in the DFT code (1 atoms): 6 s on 16 vCPUs (AMD EPYC).", "rev-vdW-DF2 single point, with a search for lower electronic states, in the DFT code, 2 runs (108 atoms): 392 to 596 s each on 8 vCPUs (AMD EPYC).", "RPBE+D4 stresses of the perfect crystal, for its lattice, in the DFT code (1 atoms): 6 s on 16 vCPUs (AMD EPYC).", "RPBE+D4 single point, with a search for lower electronic states, in the DFT code, 2 runs (108 atoms): 452 to 512 s each on 8 vCPUs (AMD EPYC).", "r²SCAN+rVV10 relaxation, 12 runs (186 to 187 atoms): 176 to 753 s each on 16 vCPUs (AMD EPYC, AMD EPYC 9755, Intel Xeon, Intel Xeon 6975P-C, Intel Xeon Platinum 8488C).", "r²SCAN+rVV10 single point, with a search for lower electronic states, in the DFT code, 11 runs (186 to 187 atoms): 48 to 105 s each on one H100.", "rev-vdW-DF2 single point, with a search for lower electronic states, in the DFT code, 6 runs (186 to 187 atoms): 34 to 52 s each on one H100.", "RPBE+D4 single point, with a search for lower electronic states, in the DFT code, 6 runs (186 to 187 atoms): 29 to 52 s each on one H100.", "r²SCAN+rVV10 relaxation, 10 runs (186 to 187 atoms): 17 to 40 s each on one H100.", "r²SCAN+rVV10 single point, with a search for lower electronic states, in the DFT code (186 atoms): 1,332 s on 32 vCPUs (Intel Xeon)."]}